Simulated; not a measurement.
{"formula": "ZrMo2B4", "space_group": "Immm", "property": "electric field gradients and quadrupole couplings", "method": {"name": "r²SCAN", "program": "dft", "known_error": "In our tests on 74 crystals, 83 quadrupole couplings of various elements lay typically 10% from the measured ones, and within 25% four times in five, though small ones can be far off."}, "notes": ["The gradients are for atoms at rest. Vzz is the tensor's principal value of largest size. A coupling is the size of eQVzz/h, for the isotope's tabulated quadrupole moment Q (Stone, IAEA, INDC(NDS)-0833, 2021). A site's number counts its element's sites in the structure's order."], "caution": "Some of these results are doubtful; see the notes after them.", "values": {"sites": {"Zr": {"Vzz_1e21_V_per_m2": 1.25, "asymmetry": 0.57, "isotope": "91Zr", "quadrupole_coupling_size_MHz": 5.34, "highest_NQR_line_MHz": 1.52}, "Mo": {"Vzz_1e21_V_per_m2": 5.03, "asymmetry": 0.82, "isotope": "95Mo", "quadrupole_coupling_size_MHz": 2.68, "highest_NQR_line_MHz": 0.728}, "B1": {"Vzz_1e21_V_per_m2": 0.39, "asymmetry": 0.34, "Vzz_axis": "along c (towards a neighbouring B)", "isotope": "11B", "quadrupole_coupling_size_MHz": 0.382, "highest_NQR_line_MHz": 0.195}, "B2": {"Vzz_1e21_V_per_m2": 0.11, "asymmetry": 0.72, "Vzz_axis": "along a", "isotope": "11B", "quadrupole_coupling_size_MHz": 0.106, "highest_NQR_line_MHz": 0.057}}}, "structure": {"cell": {"a": 3.131, "b": 3.291, "c": 13.93}, "sites": [["Zr", "2a", 0, 0, 0], ["Mo", "4j", 0.5, 0, 0.1881], ["B", "4i", 0, 0, 0.4308], ["B", "4j", 0.5, 0, 0.3634]], "relaxed_in": "r²SCAN", "starting_structure": "a calculated one from the Alexandria database"}, "ground_state": {"method": "r²SCAN", "program": "dft", "energy_above_hull_meV_per_atom": 76, "magnetic_order": "none"}, "notes_on_the_results": {"notes": ["By Löwdin's projections, B1's p orbital along the axis of Vzz holds 0.82 electrons, and the two across it 0.89 each on average; B2's p orbital along the axis of Vzz holds 0.82 electrons, and the two across it 0.90 each on average. These counts move charge from anions to cations, so they compare only between sites with like neighbours, and to about 0.03 electron. In our tests an imbalance of under 0.2 electron followed the gradient poorly.", "At Zr and Mo, a coarser mesh of k-points may change the gradient by up to a quarter, or by 0.04 × 10²¹ V/m² where it is small.", "Where the asymmetry is near 1, Vzz's sign and axis say little."]}, "run_times": {"this_property": ["r²SCAN single point with electric field gradients, 2 runs (7 atoms): 6 s (2,700 k-points) and 11 s (5,760 k-points) on 16 vCPUs (AMD EPYC).", "r²SCAN single point (7 atoms, 1,296 k-points): 18 s on 4 vCPUs (AMD EPYC).", "Together these used 5.7 vCPU-minutes."]}}